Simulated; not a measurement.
{"formula": "Tm5In3", "space_group": "P6_3/mcm", "property": "electric field gradients and quadrupole couplings", "method": {"name": "r²SCAN", "program": "our DFT code", "known_error": "In our tests on 74 crystals, 83 quadrupole couplings of various elements lay typically 10% from the measured ones, and within 25% four times in five, though small ones can be far off."}, "notes": ["The gradients are for atoms at rest. Vzz is the tensor's principal value of largest size. A coupling is the size of eQVzz/h, for the isotope's tabulated quadrupole moment Q (Stone, IAEA, INDC(NDS)-0833, 2021). A site's number counts its element's sites in the structure's order.", "Spin–orbit coupling is left out, which can move the gradients at and beside In. In our tests it moved some heavy elements' by next to nothing, and Bi's in Bi₂Se₃ by over half.", "In our tests on five metals of lanthanides with 4f in the core, each relaxed in both codes, our DFT code's and VASP's gradients at atoms other than the lanthanide and Pt differed by up to a quarter, and small ones and their asymmetries by more.", "Any hyperfine field from the 4f moments of Tm is left out.", "The remaining notes are on the crystal's structure and ground state.", "A real form can lie above another if it is made at high pressure or temperature. DFT can also misrank two forms, as r²SCAN puts rutile above anatase, and hcp Co above bcc.", "Tm is calculated as trivalent, with its 4f electrons held in the core, so their moment and levels are left out. Its PAW file is pslibrary's, regenerated with an added f projector that was set by agreement with VASP."], "caution": "Some of these results are doubtful; see the notes after them.", "structure": {"cell": {"a": 8.89, "c": 6.449}, "sites": [["Tm", "4d", "1/3", "2/3", 0], ["Tm", "6g", 0.2374, 0, 0.25], ["In", "6g", 0.5987, 0, 0.25]], "relaxed_in": "r²SCAN", "starting_structure": "a calculated one from the Materials Project"}, "values": {"sites": {"Tm1": {"Vzz_1e21_V_per_m2": null}, "Tm2": {"Vzz_1e21_V_per_m2": null}, "In": {"Vzz_1e21_V_per_m2": 15.6, "asymmetry": 0.28, "Vzz_axis": "along c", "isotope": "115In", "quadrupole_coupling_size_MHz": 291, "highest_NQR_line_MHz": 48.2}}}, "ground_state": {"method": "r²SCAN", "program": "our DFT code", "energy_above_hull_meV_per_atom": 14, "magnetic_order_without_4f_moments": "none"}, "notes_on_the_results": {"notes": ["In 10²¹ V/m², Vzz comes out as −4.22 (asymmetry 0.00) at Tm1 and −11.0 (asymmetry 0.06) at Tm2. That isn't given as a value, since the 4f electrons are frozen as a round shell, which leaves out their own gradient.", "By Löwdin's projections, In's p orbital along the axis of Vzz holds 0.77 electrons, and the two across it 0.97 each on average. These counts move charge from anions to cations, so they compare only between sites with like neighbours, and to about 0.03 electron. In our tests such counts followed large changes of a gradient, but not always those of about 10%.", "The remaining notes are on the crystal's structure and ground state.", "Another structure of this formula, one built by analogy with a form of Ho₅In₃, in space group I4/mcm, lies 12 meV per atom below the crystal."]}, "run_times": {"this_property": ["Our DFT code, r²SCAN single point with electric field gradients, 2 runs (16 atoms): 11 s (288 k-points) and 18 s (490 k-points) on 16 vCPUs (AMD EPYC).", "Our DFT code, r²SCAN single point (16 atoms, 288 k-points): 22 s on 16 vCPUs (AMD EPYC).", "Together these used 14 vCPU-minutes."]}}